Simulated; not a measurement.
{"formula": "Mg0.622Zn0.378Se", "space_group": "F-43m", "property": "random alloy", "of": {"alloy": "Mg1-xZnxSe", "x": 0.378}, "method": {"name": "r²SCAN+rVV10 on a special quasirandom cell of 90 atoms, at 0 K and without the entropy of mixing; the gap is HSE06's without spin–orbit coupling, self-consistent on one k-point, plus what a dense mesh adds in the end members, and with degenerate band edges averaged", "program": "The DFT code, and icet 4.0 for the arrangement", "known_error": "In our tests on 14 alloys of tetrahedral semiconductors, the gap (with spin–orbit coupling, where that was calculated) was on average 0.2 eV narrower than the measured one (mostly at low temperature); outside the nitrides the bowing was on average 0.1 eV off, and usually too small; and six alloys' interaction parameters lay on average 0.03 eV from those fitted to phase diagrams, usually above."}, "notes": ["The gap with spin–orbit coupling is HSE06's, less the 0.12 eV that the coupling takes from the end members' gaps in r²SCAN+rVV10, in proportion.", "The distances are means over each shared site's 4 nearest atoms.", "The formation energy is relative to hcp Mg, hcp Zn and trigonal Se."], "values": {"band_gap_eV": 3.12, "band_gap_with_spin_orbit_eV": 3.0, "gap_type": "direct", "valence_top_at": "Γ", "conduction_bottom_at": "Γ", "bowing_at_this_x_eV": 0.42, "end_members_gaps_in_this_structure_eV": {"MgSe": 3.67, "ZnSe": 2.48}, "mixing_energy_meV_per_atom": 12.9, "interaction_parameter_eV_per_shared_site": 0.11, "formation_energy_eV_per_atom": -1.202, "density_g_per_cm3": 4.0, "volume_Å3_per_atom": 24.63, "volume_above_vegards_law_percent": 0.0, "mean_nearest_neighbour_distances_Å": {"Mg–Se": 2.56, "Zn–Se": 2.46}}, "structure": {"cell": {"a": 5.819}, "sites": [[{"Mg": 0.622, "Zn": 0.378}, "4a", 0, 0, 0], ["Se", "4c", 0.25, 0.25, 0.25]], "relaxed_in": "r²SCAN+rVV10", "starting_structure": "one between the relaxed MgSe and ZnSe, both begun in the structure of MgSe, which is a calculated one from the Open Quantum Materials Database"}, "ground_state": {"method": "r²SCAN+rVV10", "program": "dft", "energy_above_hull_meV_per_atom": 28}, "notes_on_the_results": {"notes": ["Among measured and predicted phases the hull is of MgSe (Fm-3m) and ZnSe (F-43m), and lies 15 meV per atom below the end members in this structure, from which the mixing energy is taken.", "The structure is the supercell's average, in MgSe's symmetry, and the atoms lie up to 0.16 Å from its sites. A learned potential took the relaxation's first steps, and DFT finished it."]}, "run_times": {"this_property": ["r²SCAN+rVV10 single point, 2 runs (2 atoms): 4 s (6×6×6 k-mesh, spin-polarised) and 6 s (9×9×9 k-mesh) on 4 vCPUs (Intel Xeon).", "r²SCAN+rVV10 relaxation (2 atoms, 6×6×6 k-mesh, 4 steps): 7 s on 4 vCPUs (Intel Xeon).", "r²SCAN+rVV10 single point with band energies, 2 runs (2 atoms, 6×6×6 k-mesh): 3 s (bands at 2 k-points) and 4 s (bands at 45 k-points) on 4 vCPUs (AMD EPYC).", "The learned potential PET-MAD, first guess at the structure, which DFT may not use (2 atoms): 11 s on 4 vCPUs (AMD EPYC).", "r²SCAN+rVV10 single point, 4 runs (2 atoms): from 5 s (6×6×6 k-mesh, spin-polarised) to 10 s (360 k-points) on 4 vCPUs (AMD EPYC), summing to 28 s.", "r²SCAN+rVV10 relaxation (2 atoms, 6×6×6 k-mesh, 4 steps): 7 s on 4 vCPUs (AMD EPYC).", "r²SCAN+rVV10 relaxation (90 atoms, 2×2×2 k-mesh, 4 steps): 93 s on 16 vCPUs (AMD EPYC).", "r²SCAN+rVV10 single point with band energies, 4 runs (2 atoms): from 5 s (6×6×6 k-mesh, bands at 68 k-points) to 6 s (45 k-points, bands at 3 k-points) on 4 vCPUs (AMD EPYC), summing to 22 s.", "r²SCAN+rVV10 single point with band energies (90 atoms, 1 k-point, bands at 1 k-point): 23 s on 16 vCPUs (AMD EPYC).", "The learned potential PET-MAD, relaxations of the shaken end members, with the choice of their supercell (90 atoms): 66 s on 4 vCPUs (AMD EPYC).", "HSE06 single point with band energies, 4 runs (2 atoms, bands at 3 k-points): from 7 s (5×5×5 k-mesh) to 9 s (45 k-points) on 16 vCPUs (AMD EPYC), summing to 31 s.", "icet and the learned potential PET-MAD, search for a special quasirandom structure, and its relaxation to start DFT from (90 atoms): 50 s on 4 vCPUs (AMD EPYC).", "r²SCAN+rVV10+SOC single point with band energies, 2 runs (2 atoms, 45 k-points, bands at 3 k-points): 8 to 9 s each on 4 vCPUs (AMD EPYC).", "HSE06 single point with unfolded bands (90 atoms, 1 k-point, bands at 1 k-point): 12 min on 32 vCPUs (AMD EPYC).", "Together these used 7.5 vCPU-hours.", "Its runs, timed or not, include those on its pure end members."]}}